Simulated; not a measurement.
{"formula": "K3CaZn2F9", "space_group": "P-3m1", "property": "refractive index and optical absorption", "method": {"name": "r²SCAN by independent particles, moved to HSE06's gap, without excitons, local fields, phonons or spin–orbit coupling", "program": "dft", "known_error": "In our tests on 54 crystals with direct gaps over 1.2 eV, it missed the refractive index measured below the gap by 3% on average, while Abbe numbers were about a quarter too high, and absorption near the edge was often only half the measured."}, "notes": ["The onsets rest on HSE06's gap, which is too narrow in such halides, and leave out excitons, which lower a real edge and so take back part of that error. In our tests on five, that gap lay from 1.5 eV under the measured edge of absorption to 0.3 above it.", "The remaining notes are on the crystal's structure and ground state.", "The gap of a halide in r²SCAN is typically 25 to 35% too narrow, by our tests."], "structure": {"cell": {"a": 5.872, "c": 7.26}, "sites": [["K", "1a", 0, 0, 0], ["K", "2d", "1/3", "2/3", 0.3183], ["Ca", "1b", 0, 0, 0.5], ["Zn", "2d", "1/3", "2/3", 0.8419], ["F", "3e", 0.5, 0, 0], ["F", "6i", 0.1733, 0.8267, 0.6808]], "relaxed_in": "r²SCAN", "starting_structure": "a calculated one from the Alexandria database"}, "values": {"refractive_index_at_long_wavelengths": 1.44, "electronic_permittivity": 2.09, "refractive_index_at_589_nm": 1.45, "birefringence_at_long_wavelengths": 0.001, "birefringence_at_589_nm": 0.001, "abbe_number": 100, "onset_of_direct_absorption_at_1_per_μm_eV": 7.98, "onset_above_band_gap_eV": 0.76, "onset_of_direct_absorption_at_10_per_μm_eV": 9.01, "direct_absorption_at_589_nm_per_μm": 0, "efficiency_of_an_ideal_solar_cell_0.5_μm_thick_by_direct_absorption_percent": 0.0}, "ground_state": {"method": "r²SCAN", "program": "dft", "energy_above_hull_meV_per_atom": 16, "magnetic_order": "none"}, "notes_on_the_results": {"notes": ["Every transition is moved up by 1.69 eV, which makes the least direct gap 7.23 eV, as in HSE06. That is also its band gap, to within 0.02 eV.", "The transition across r²SCAN's least direct gap, at Γ, is weak: its Kane energy 2|p|²/m is 0.12 eV, as a mean over polarisations (0.19 across c and 0.00 along c). That is summed over the 2 transitions within about 0.03 eV of the lowest. The first transition at that point whose mean Kane energy is 1 eV or more lies 1.59 eV higher.", "Direct absorption that is under 1 per μm, but can still matter in a thick piece, begins at the least direct gap of 7.23 eV.", "Some polarisation reaches 1 per μm at 7.83 eV, and at 8.47 eV all of them do, a spread of 0.64 eV. By axis, it is first reached at 7.83 eV across c and 8.47 eV along c.", "Up to 14 eV, the mean ε₂, smoothed by 0.1 eV, has peaks of 1.2 at 10.9 eV, 2.1 at 12.4 eV and 2.1 at 13.1 eV."]}, "run_times": {"this_property": ["HSE06 single point with band energies (15 atoms, 36 k-points, bands at 3 k-points): 28 s on 16 vCPUs (Intel Xeon).", "r²SCAN single point with independent-particle optics (15 atoms, 100 k-points, 117 bands, k·p interpolation between the k-points): 49 s on 4 vCPUs (Intel Xeon).", "r²SCAN single point with independent-particle optics (15 atoms, 100 k-points, 1 k-point for the optics, 37 empty bands): 13 s on 4 vCPUs (Intel Xeon).", "Together these used 12 vCPU-minutes."]}}